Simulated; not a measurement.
{"formula": "SrIr4In6", "space_group": "I-42m", "property": "Mössbauer parameters", "of": {"nucleus": "193Ir"}, "method": {"name": "r²SCAN", "program": "dft", "known_error": "These runs use's own PAW data, which differ from the ground state's."}, "notes": ["Spin–orbit coupling is left out, which can move the gradients at and beside Ir and In. In our tests it moved some heavy elements' by next to nothing, and Bi's in Bi₂Se₃ by over half."], "values": {"sites": {"Ir": {"isomer_shift_mm_per_s": -0.47, "quadrupole_splitting_mm_per_s": 3.05, "Vzz_1e21_V_per_m2": 19.7, "asymmetry": 0.14, "Vzz_axis": "at 77° to its shortest bond (to In)"}}}, "structure": {"cell": {"a": 6.981, "c": 9.975}, "sites": [["Sr", "2a", 0, 0, 0], ["Ir", "8i", 0.1647, 0.1647, 0.4223], ["In", "4c", 0, 0.5, 0], ["In", "8i", 0.1842, 0.1842, 0.7082]], "relaxed_in": "r²SCAN", "starting_structure": "a calculated one from the Alexandria database"}, "ground_state": {"method": "r²SCAN", "program": "dft", "energy_above_hull_meV_per_atom": 32, "magnetic_order": "none"}, "notes_on_the_results": {"notes": ["The parameters are for atoms at rest. Velocities are for the γ ray of 73 keV. The splitting has the sign of eQVzz, for the ground level's tabulated quadrupole moment Q of +751 mb (Stone, IAEA, INDC(NDS)-0833, 2021).", "By Löwdin's projections in the DFT code, Ir's d orbitals hold 8.20 electrons, and dxy + dx²−y² − (dxz + dyz)/2 − dz² is −0.08, with z along the axis of Vzz. These counts move charge from anions to cations, so they compare only between sites with like neighbours, and to about 0.03 electron. A positive imbalance makes Vzz more positive, but uneven p orbitals, which aren't counted, often outweigh it.", "The isomer shift is against Ir metal, from the density at the nucleus by a straight line that is fitted to the measured shifts of 7 sites. So few sites make the known error itself unsure, and five of them are complex ions, which we calculated in salts of our own choice."]}, "run_times": {"this_property": ["r²SCAN single point with electric field gradients (11 atoms, 9×9×9 k-mesh): 71 s on 4 vCPUs (Intel Xeon).", "r²SCAN single point with electric field gradients on a coarser k-mesh as a check (11 atoms, 7×7×7 k-mesh): 31 s on 4 vCPUs (Intel Xeon).", "r²SCAN single point (11 atoms, 7×7×7 k-mesh): 44 s on 4 vCPUs (AMD EPYC).", "Together these used 9.7 vCPU-minutes."]}}